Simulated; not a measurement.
{"formula": "NaScCl4", "space_group": "Pbcn", "property": "phonon spectrum", "method": {"name": "harmonic phonons by finite displacements in r²SCAN+rVV10", "program": "The DFT code for the forces and phonopy 4.13 for the interpolation, with our own scripts for the force constants and sums", "known_error": "In our tests of r²SCAN on insulators without moments, the highest optical frequency at Γ, without any longitudinal shift, was typically 1.3% from the measured one (91 crystals) and the entropy at 298 K 1.2% (62), with nine in ten within about 6 and 4%, but one soft polar mode was 30% too low."}, "notes": ["The force constants are from frozen waves at 8 distinct wavevectors, on a superlattice that is at least 12 Å across.", "The LO–TO splitting is from Born charges and ε∞ found by perturbation theory with r²SCAN.", "The optical frequencies at Γ are without the shift of the longitudinal modes.", "The sums over the modes are given whether or not the crystal survives to each temperature, and leave out anharmonicity and thermal expansion.", "An instability between the calculated wavevectors could be missed, as could a weak one to a uniform strain.", "The Debye temperature is that of a Debye spectrum with the same mean frequency, and can lie far from the usual one, which rests on the sound waves.", "The dispersion's lines are in the reciprocal axes of the conventional cell, and run from Γ up to the wave that doubles the primitive cell. A point with * is interpolated, which is least sure for the lowest branches, and can make a real mode imaginary. At ζ = 0 the longitudinal modes have their shift for that direction.", "Wavevectors q are in the reciprocal axes of the conventional cell.", "The remaining notes are on the crystal's structure and ground state.", "The gap of a halide in r²SCAN+rVV10 is typically 25 to 35% too narrow, by our tests."], "caution": "The crystal's structure or ground state is in some doubt; see the notes after the results.", "structure": {"cell": {"a": 6.092, "b": 15.35, "c": 6.347}, "sites": [["Na", "4c", 0, 0.1797, 0.25], ["Sc", "4c", 0, 0.4289, 0.25], ["Cl", "8d", 0.2298, 0.4498, 0.574], ["Cl", "8d", 0.239, 0.3205, 0.1038]], "relaxed_in": "r²SCAN+rVV10", "starting_structure": "a measured one from the Crystallography Open Database"}, "values": {"has_imaginary_modes": false, "highest_frequency_cm-1": 387, "optical_frequencies_at_gamma_cm-1": [32, 37, 46, 50, 61, 66, 67, 75, 80, 81, 86, 86, 92, 94, 97, 99, 101, 104, 104, 109, 113, 121, 123, 128, 134, 136, 137, 140, 144, 152, 157, 162, 163, 170, 174, 180, 180, 181, 183, 185, 189, 189, 190, 192, 197, 200, 206, 207, 210, 213, 221, 222, 223, 265, 266, 272, 275, 278, 278, 287, 291, 324, 330, 332, 336, 344, 354, 357, 383], "highest_longitudinal_frequency_at_gamma_cm-1": 387, "frequencies_at_zone_boundary_cm-1": {"q = (0, 1/2, 0)": [20, 20, 24, 24, 43, 43, 49, 49, 65, 65, 79, 79, 83, 83, 87, 87, 95, 95, 102, 102, 102, 102, 115, 115, 123, 123, 126, 126, 138, 138, 146, 146, 153, 153, 166, 166, 172, 172, 175, 175, 183, 183, 189, 189, 190, 190, 198, 198, 206, 206, 211, 211, 215, 215, 226, 226, 266, 266, 277, 277, 278, 278, 289, 289, 333, 333, 339, 339, 355, 355, 384, 384], "q = (1/2, 1/2, 0)": [37, 37, 52, 52, 59, 59, 63, 63, 64, 64, 71, 71, 91, 91, 97, 97, 98, 98, 105, 105, 106, 106, 116, 116, 120, 120, 123, 123, 130, 130, 132, 132, 144, 144, 165, 165, 166, 166, 167, 167, 176, 176, 190, 190, 197, 197, 198, 198, 204, 204, 211, 211, 215, 215, 223, 223, 264, 264, 274, 274, 283, 283, 298, 298, 324, 324, 336, 336, 344, 344, 378, 378], "q = (0, 0, 1/2)": [38, 38, 44, 44, 67, 67, 68, 68, 73, 73, 74, 74, 92, 92, 92, 92, 94, 94, 105, 105, 108, 108, 114, 114, 121, 121, 123, 123, 129, 129, 134, 134, 144, 144, 154, 154, 162, 162, 171, 171, 175, 175, 184, 184, 203, 203, 203, 203, 205, 205, 206, 206, 226, 226, 230, 230, 270, 270, 276, 276, 294, 294, 296, 296, 319, 319, 339, 339, 360, 360, 367, 367], "q = (0, 1/2, 1/2)": [41, 41, 41, 41, 69, 69, 69, 69, 73, 73, 73, 73, 90, 90, 90, 90, 101, 101, 101, 101, 112, 112, 112, 112, 121, 121, 121, 121, 131, 131, 131, 131, 147, 147, 147, 147, 168, 168, 168, 168, 181, 181, 181, 181, 203, 203, 203, 203, 206, 206, 206, 206, 228, 228, 228, 228, 273, 273, 273, 273, 295, 295, 295, 295, 328, 328, 328, 328, 364, 364, 364, 364], "q = (1/2, 0, 0)": [45, 45, 48, 48, 56, 56, 62, 62, 68, 68, 70, 70, 87, 87, 97, 97, 99, 99, 102, 102, 114, 114, 118, 118, 118, 118, 120, 120, 128, 128, 137, 137, 141, 141, 161, 161, 163, 163, 170, 170, 184, 184, 185, 185, 199, 199, 201, 201, 203, 203, 211, 211, 214, 214, 223, 223, 264, 264, 274, 274, 283, 283, 297, 297, 324, 324, 340, 340, 344, 344, 377, 377], "q = (1/2, 1/2, 1/2)": [50, 50, 50, 50, 58, 58, 58, 58, 69, 69, 69, 69, 88, 88, 88, 88, 95, 95, 95, 95, 104, 104, 104, 104, 123, 123, 123, 123, 141, 141, 141, 141, 160, 160, 160, 160, 170, 170, 170, 170, 185, 185, 185, 185, 192, 192, 192, 192, 207, 207, 207, 207, 227, 227, 227, 227, 268, 268, 268, 268, 288, 288, 288, 288, 335, 335, 335, 335, 351, 351, 351, 351], "q = (1/2, 0, 1/2)": [52, 52, 52, 52, 59, 59, 59, 59, 67, 67, 67, 67, 88, 88, 88, 88, 93, 93, 93, 93, 105, 105, 105, 105, 123, 123, 123, 123, 146, 146, 146, 146, 154, 154, 154, 154, 173, 173, 173, 173, 185, 185, 185, 185, 192, 192, 192, 192, 207, 207, 207, 207, 227, 227, 227, 227, 268, 268, 268, 268, 288, 288, 288, 288, 336, 336, 336, 336, 350, 350, 350, 350]}, "dispersion_cm-1": {"(ζ, 0, 0)": {"ζ = 0": [0, 0, 0, 32, 37, 46, 50, 66, 67, 70, 75, 80, 81, 86, 87, 92, 94, 97, 99, 101, 104, 105, 109, 113, 121, 123, 128, 134, 136, 137, 140, 144, 153, 157, 162, 163, 170, 174, 180, 181, 183, 185, 189, 189, 190, 192, 192, 197, 200, 206, 207, 210, 213, 221, 222, 223, 265, 266, 272, 275, 278, 278, 287, 291, 324, 330, 336, 344, 354, 357, 383, 387], "ζ = 1/4*": [26, 32, 42, 44, 45, 48, 53, 67, 70, 72, 75, 78, 79, 85, 89, 92, 93, 98, 99, 99, 107, 109, 111, 115, 120, 123, 128, 131, 135, 139, 140, 141, 143, 151, 152, 164, 169, 170, 170, 175, 182, 185, 185, 188, 197, 197, 197, 199, 202, 203, 209, 211, 214, 214, 223, 223, 264, 265, 273, 276, 280, 281, 292, 294, 322, 331, 332, 345, 349, 363, 365, 385], "ζ = 1/2": [45, 45, 48, 48, 56, 56, 62, 62, 68, 68, 70, 70, 87, 87, 97, 97, 99, 99, 102, 102, 114, 114, 118, 118, 118, 118, 120, 120, 128, 128, 137, 137, 141, 141, 161, 161, 163, 163, 170, 170, 184, 184, 185, 185, 199, 199, 201, 201, 203, 203, 211, 211, 214, 214, 223, 223, 264, 264, 274, 274, 283, 283, 297, 297, 324, 324, 340, 340, 344, 344, 377, 377]}, "(0, ζ, 0)": {"ζ = 0": [0, 0, 0, 32, 37, 46, 50, 61, 66, 67, 75, 80, 81, 86, 87, 92, 94, 97, 99, 101, 104, 104, 109, 113, 121, 123, 128, 134, 136, 139, 140, 144, 152, 157, 163, 164, 170, 174, 180, 180, 181, 183, 185, 189, 190, 192, 197, 200, 206, 207, 208, 210, 213, 221, 223, 227, 265, 266, 275, 278, 278, 278, 287, 291, 330, 332, 336, 344, 354, 357, 383, 385], "ζ = 1/4*": [10, 12, 22, 28, 33, 48, 50, 59, 60, 72, 74, 79, 81, 85, 86, 93, 94, 94, 98, 102, 103, 109, 110, 112, 120, 123, 127, 132, 136, 139, 142, 146, 150, 161, 161, 165, 169, 174, 177, 178, 182, 183, 187, 189, 190, 191, 197, 199, 206, 206, 210, 210, 212, 219, 224, 226, 265, 266, 276, 278, 278, 278, 287, 290, 331, 334, 335, 342, 354, 356, 384, 385], "ζ = 1/2": [20, 20, 24, 24, 43, 43, 49, 49, 65, 65, 79, 79, 83, 83, 87, 87, 95, 95, 102, 102, 102, 102, 115, 115, 123, 123, 126, 126, 138, 138, 146, 146, 153, 153, 166, 166, 172, 172, 175, 175, 183, 183, 189, 189, 190, 190, 198, 198, 206, 206, 211, 211, 215, 215, 226, 226, 266, 266, 277, 277, 278, 278, 289, 289, 333, 333, 339, 339, 355, 355, 384, 384]}, "(0, 0, ζ)": {"ζ = 0": [0, 0, 0, 32, 37, 46, 50, 61, 66, 67, 78, 80, 81, 86, 87, 92, 94, 97, 99, 101, 104, 104, 109, 113, 123, 125, 128, 134, 136, 137, 140, 144, 152, 157, 162, 163, 174, 180, 180, 181, 183, 185, 188, 189, 189, 190, 192, 197, 200, 207, 208, 210, 213, 221, 222, 223, 265, 266, 272, 278, 278, 287, 291, 324, 330, 332, 336, 338, 354, 357, 366, 383], "ζ = 1/4*": [29, 30, 34, 46, 51, 57, 59, 59, 65, 74, 77, 82, 82, 85, 90, 94, 96, 99, 99, 101, 102, 108, 110, 114, 117, 121, 129, 131, 133, 135, 140, 141, 144, 153, 159, 161, 161, 163, 172, 177, 182, 183, 185, 186, 195, 199, 199, 201, 206, 208, 209, 211, 212, 218, 229, 229, 267, 268, 271, 279, 287, 289, 292, 321, 323, 326, 328, 346, 351, 361, 366, 376], "ζ = 1/2": [38, 38, 44, 44, 67, 67, 68, 68, 73, 73, 74, 74, 92, 92, 92, 92, 94, 94, 105, 105, 108, 108, 114, 114, 121, 121, 123, 123, 129, 129, 134, 134, 144, 144, 154, 154, 162, 162, 171, 171, 175, 175, 184, 184, 203, 203, 203, 203, 205, 205, 206, 206, 226, 226, 230, 230, 270, 270, 276, 276, 294, 294, 296, 296, 319, 319, 339, 339, 360, 360, 367, 367]}}, "density_of_states": {"bin_width_cm-1": 20, "percent_of_modes": [0, 2, 7, 8, 10, 9, 7, 6, 8, 8, 9, 4, 0, 6, 5, 1, 4, 4, 2, 0]}, "mean_frequency_cm-1": 173, "mean_frequency_by_element_cm-1": {"Na": 152, "Sc": 230, "Cl": 164}, "debye_temperature_of_the_mean_frequency_K": 332, "widest_gap_cm-1": 27, "branch_groups": [{"branches": 56, "range_cm-1": [0, 236], "kinetic_energy_percent": {"Cl": 69, "Na": 21}}, {"branches": 16, "range_cm-1": [263, 387], "kinetic_energy_percent": {"Cl": 58, "Sc": 41}}], "zero_point_energy_meV_per_atom": 32.2, "vibrational_free_energy_meV_per_atom": {"50 K": 31, "100 K": 27, "200 K": 7, "298 K": -23, "600 K": -160, "1000 K": -400}, "vibrational_entropy_J_per_K_mol_atoms": {"50 K": 4.3, "100 K": 12.3, "200 K": 25.4, "298 K": 34.3, "600 K": 51.1, "1000 K": 63.7}, "isochoric_heat_capacity_J_per_K_mol_atoms": {"50 K": 7.7, "100 K": 15.5, "200 K": 21.5, "298 K": 23.2, "600 K": 24.5, "1000 K": 24.8}, "isochoric_specific_heat_at_298_K_J_per_g_K": 0.665, "mean_on_site_force_constant_N_per_m": {"Na": 35, "Sc": 175, "Cl": 72}, "rms_displacement_along_one_axis_at_298_K_Å": {"Na": 0.162, "Sc": 0.127, "Cl": 0.155}, "rms_displacement_along_one_axis_at_0_K_Å": {"Na": 0.076, "Sc": 0.051, "Cl": 0.064}, "rms_displacement_by_axis_at_298_K_Å": {"Na": {"a": 0.168, "b": 0.149, "c": 0.168}, "Sc": {"a": 0.139, "b": 0.125, "c": 0.114}, "Cl": {"a": 0.162, "b": 0.151, "c": 0.152}}}, "ground_state": {"method": "r²SCAN+rVV10", "program": "dft", "energy_above_hull_meV_per_atom": 1, "magnetic_order": "none"}, "notes_on_the_results": {"notes": ["The zone's boundary is listed only where a wave doubles the cell. The softest mode there has 70% of its kinetic energy on Cl and 21% on Sc, and moves the atoms mostly along a.", "The remaining notes are on the crystal's structure and ground state.", "Learned potentials relaxed some other structures of this formula and put them higher, and DFT didn't calculate them, so one may still be lower."]}, "run_times": {"this_property": ["r²SCAN+rVV10 single point (24 atoms, 32 k-points): 33 s on 4 vCPUs (AMD EPYC).", "r²SCAN+rVV10 single point, 84 runs: from 11 s (24 atoms, 32 k-points) to 72 s (48 atoms, 16 k-points) on 16 vCPUs, summing to 33 min.", "r²SCAN DFPT permittivity and Born charges with their ground state (24 atoms, 18 k-points, further k-points of its own for the field's response): 19 s on 16 vCPUs (AMD EPYC).", "phonopy, phonon spectrum and thermal properties from given force constants (24 atoms): 4 s on 4 vCPUs (AMD EPYC).", "phonopy, phonon density of states from given force constants (24 atoms): 2 s on 4 vCPUs (AMD EPYC).", "phonopy, phonon dispersion from given force constants (24 atoms): 2 s on 4 vCPUs (AMD EPYC).", "Together these used 8.9 vCPU-hours."]}}